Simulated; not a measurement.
{"formula": "Ba3GeI2", "space_group": "Fddd", "property": "orbital make-up of the electronic states", "method": {"name": "r²SCAN+rVV10, with Löwdin's projections of the states", "program": "our DFT code", "known_error": "In our tests on 61 crystals, our DFT code and VASP agreed within 0.05 eV on a centre and 1 point on a share nine times in ten, but another choice of orbitals often changes a share by 10 to 60% of itself, and typically moves a centre by 0.1 eV, or by 0.3 for an early metal's d and 0.7 for a metal's p."}, "notes": ["Our DFT code projects the states on free atoms' orbitals, made orthogonal by Löwdin's method, and our own script averages over energy, so counts and shares are approximate.", "A shell's centre is the mean energy of the middle 80% of its filled states, over all its element's atoms, and its marks are the means around their 10% and 90% points. Its count includes its share of the bonds, so a formally empty shell has one too.", "Energies are from the valence-band top, and states are counted down to −17 eV. A shell may have gaps between its marks, so its centre is a mean and needn't be a level. Weight in a distant band can pull a mark far out, and the centre too.", "The shares of the highest filled and the lowest empty state are means over any states that are degenerate with them. Those within 0.3 eV can differ, since a flatter band nearby can outweigh that state.", "The rest of the states lies in shells that aren't named, such as most elements' outer s, or in no orbital, as between the atoms. Most metals' empty p shells aren't projected on, so their neighbours' counts and shares take in part of that weight.", "The empty d shell of Ba is projected on for the shares, and not for the counts.", "The d shell of Ba is wide enough to take in part of the neighbours' states, so its weight in the filled states can be too high.", "These states are calculated without spin–orbit coupling, which would split Ba 5p and I 5p."], "caution": "The crystal's structure or ground state is in some doubt; see the notes after the results.", "structure": {"origin_choice": 2, "cell": {"a": 10.041, "b": 14.045, "c": 29.536}, "sites": [["Ba", "16e", 0.3351, 0.125, 0.125], ["Ba", "32h", 0.1101, 0.3572, 0.2157], ["Ge", "16g", 0.125, 0.125, 0.0408], ["I", "16g", 0.125, 0.125, 0.3789], ["I", "16g", 0.125, 0.125, 0.5479]], "relaxed_in": "r²SCAN+rVV10", "starting_structure": "a measured one from the Crystallography Open Database"}, "values": {"filled_shells": {"Ba 5p": {"electrons_per_atom": 6.0, "centre_eV": -14.03, "lower_mark_eV": -14.4, "upper_mark_eV": -13.8}, "Ge 4s": {"electrons_per_atom": 1.7, "centre_eV": -6.67, "lower_mark_eV": -7.2, "upper_mark_eV": -6.5}, "Ge 4p": {"electrons_per_atom": 4.5, "centre_eV": -0.44, "lower_mark_eV": -1.6, "upper_mark_eV": -0.1}, "I 5p": {"electrons_per_atom": 5.7, "centre_eV": -4.66, "lower_mark_eV": -5.1, "upper_mark_eV": -4.3}}, "shares_within_0.3_eV_of_the_valence_band_top_percent": {"Ge 4p": 57, "Ba 5d": 36, "I 5p": 1, "the rest": 6}, "shares_within_0.3_eV_of_the_conduction_band_bottom_percent": {"Ba 5d": 89, "Ge 4p": 4, "I 5p": 1, "the rest": 6}, "shares_of_the_highest_filled_state_percent": {"Ge 4p": 65, "Ba 5d": 29, "the rest": 5}, "shares_of_the_lowest_empty_state_percent": {"Ba 5d": 93, "Ge 4p": 2, "the rest": 5}}, "ground_state": {"method": "r²SCAN+rVV10", "program": "our DFT code", "energy_above_hull_meV_per_atom": 0, "magnetic_order": "none"}, "notes_on_the_results": {"notes": ["The highest energy at which Ba 5p holds most of the states is −13.63 eV, and the next band begins 6.80 eV above that.", "The remaining notes are on the crystal's structure and ground state.", "The ground state's band edges weren't searched for again with spin–orbit coupling, so its gap with that may be too wide.", "In r²SCAN+rVV10, a gap as narrow as this crystal's is often half the real one, or less."]}, "run_times": {"this_property": ["Our DFT code, r²SCAN+rVV10 single point with density of states, 2 runs (24 atoms, 4×4×4 k-mesh, 7×7×7 k-mesh for the density of states): 2.4 to 2.6 min each on 16 vCPUs (AMD EPYC).", "Of these, the runs added for the analysis of the shells (methods run: r²SCAN+rVV10) used 41 vCPU-minutes.", "Of these, the runs added for the analysis of the band edges (methods run: r²SCAN+rVV10) used 39 vCPU-minutes.", "A calculation may also rest on runs that weren't added for it."]}}